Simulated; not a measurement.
{"formula": "Na2Ir(OH)6", "space_group": "P-1", "property": "infrared spectrum", "method": {"name": "r²SCAN+rVV10, from the harmonic vibrations at Γ and the Born charges, with those charges from Berry phases, and with the electronic permittivity in HSE06", "program": "dft", "known_error": "In our tests of r²SCAN on 200 measured infrared and Raman lines of 41 crystals, half of the frequencies were within 1.6% and nine in ten within 7%, soft ones worst, but no intensity was compared with a measurement; none of those tests was on a magnet."}, "notes": ["In our tests HSE06's electronic permittivity was 5% below the measured one in MnO, and 7 to 25% below PBEsol+U's in four oxides.", "By symmetry, the optical modes are 21Ag, seen in Raman spectra alone; and 21Au, seen in infrared spectra alone.", "Only a few kinds of bond are examined in naming a mode's motion, so it may also stretch others.", "The lines are at their harmonic, transverse frequencies, and a negative one is imaginary. Stability away from Γ wasn't calculated. Intensities are areas, averaged over directions and for a mole of the formula as it's written. A relative one has the largest as 100, and is null where symmetry forbids the line. Only the main shares of the kinetic energy are given.", "Harmonic stretches of bonds to H lie several per cent above the real ones.", "The values leave out spin–orbit coupling.", "The remaining notes are on the crystal's structure and ground state.", "Without a U, the gap in r²SCAN+rVV10 of a compound with moments on an open d shell can be several times too narrow.", "The magnetic orders were compared without spin–orbit coupling, which is strong on Ir, and can change which is lowest.", "r²SCAN+rVV10 can choose the wrong magnetic order, or give one to a crystal that really has none."], "caution": "Some of these results are doubtful; see the notes after them.", "structure": {"cell": {"a": 5.643, "b": 5.706, "c": 5.725, "alpha": 60.53, "beta": 61.25, "gamma": 60.99}, "sites": [["Na", "2i", 0.3362, 0.3307, 0.3349], ["Ir", "1a", 0, 0, 0], ["O", "2i", 0.0915, 0.3632, 0.7871], ["O", "2i", 0.2076, 0.9185, 0.6259], ["O", "2i", 0.3733, 0.7912, 0.0753], ["H", "2i", 0.1078, 0.8244, 0.6208], ["H", "2i", 0.1738, 0.3811, 0.8895], ["H", "2i", 0.3749, 0.8598, 0.1991]], "relaxed_in": "r²SCAN+rVV10", "starting_structure": "a calculated one from the Open Quantum Materials Database"}, "values": {"infrared_active_lines": 21, "strongest_line_cm-1": null, "as_calculated_for_the_unstable_structure": {"strongest_line_cm-1": null, "its_intensity_km_per_mol": null, "total_intensity_km_per_mol": 6361, "highest_polar_longitudinal_frequency_cm-1": 3745, "lines": [{"frequency_cm-1": -272, "symmetry": "Au", "relative_intensity": 100, "raman_active": false, "kinetic_energy": "H 84%", "motion": "turns OH groups"}, {"frequency_cm-1": 128, "symmetry": "Ag", "relative_intensity": null, "raman_active": true, "kinetic_energy": "Na 59%, O 36%"}, {"frequency_cm-1": 156, "symmetry": "Au", "relative_intensity": 63, "raman_active": false, "kinetic_energy": "H 46%, O 30%"}, {"frequency_cm-1": 168, "symmetry": "Au", "relative_intensity": 14, "raman_active": false, "kinetic_energy": "Na 62%, Ir 19%"}, {"frequency_cm-1": 177, "symmetry": "Ag", "relative_intensity": null, "raman_active": true, "kinetic_energy": "O 94%", "motion": "shifts OH groups"}, {"frequency_cm-1": 200, "symmetry": "Au", "relative_intensity": 7, "raman_active": false, "kinetic_energy": "Na 65%, Ir 21%"}, {"frequency_cm-1": 205, "symmetry": "Ag", "relative_intensity": null, "raman_active": true, "kinetic_energy": "Na 59%, O 39%"}, {"frequency_cm-1": 209, "symmetry": "Ag", "relative_intensity": null, "raman_active": true, "kinetic_energy": "Na 51%, O 45%"}, {"frequency_cm-1": 212, "symmetry": "Au", "relative_intensity": 19, "raman_active": false, "kinetic_energy": "Na 60%, O 22%"}, {"frequency_cm-1": 237, "symmetry": "Ag", "relative_intensity": null, "raman_active": true, "kinetic_energy": "O 55%, Na 44%"}, {"frequency_cm-1": 242, "symmetry": "Ag", "relative_intensity": null, "raman_active": true, "kinetic_energy": "O 71%, Na 26%", "motion": "shifts OH groups"}, {"frequency_cm-1": 280, "symmetry": "Au", "relative_intensity": 6, "raman_active": false, "kinetic_energy": "O 77%", "motion": "shifts OH groups"}, {"frequency_cm-1": 287, "symmetry": "Au", "relative_intensity": 5, "raman_active": false, "kinetic_energy": "O 89%", "motion": "shifts OH groups"}, {"frequency_cm-1": 299, "symmetry": "Ag", "relative_intensity": null, "raman_active": true, "kinetic_energy": "O 63%, Na 31%", "motion": "shifts OH groups"}, {"frequency_cm-1": 310, "symmetry": "Au", "relative_intensity": 3, "raman_active": false, "kinetic_energy": "O 73%, Na 17%", "motion": "shifts OH groups"}, {"frequency_cm-1": 322, "symmetry": "Ag", "relative_intensity": null, "raman_active": true, "kinetic_energy": "O 71%, Na 21%", "motion": "shifts OH groups"}, {"frequency_cm-1": 326, "symmetry": "Au", "relative_intensity": 5, "raman_active": false, "kinetic_energy": "O 63%, Na 20%", "motion": "shifts OH groups"}, {"frequency_cm-1": 336, "symmetry": "Ag", "relative_intensity": null, "raman_active": true, "kinetic_energy": "O 91%", "motion": "shifts OH groups"}, {"frequency_cm-1": 348, "symmetry": "Au", "relative_intensity": 10, "raman_active": false, "kinetic_energy": "O 74%", "motion": "shifts OH groups"}, {"frequency_cm-1": 362, "symmetry": "Au", "relative_intensity": 29, "raman_active": false, "kinetic_energy": "O 65%, H 29%", "motion": "shifts OH groups"}, {"frequency_cm-1": 400, "symmetry": "Ag", "relative_intensity": null, "raman_active": true, "kinetic_energy": "O 85%", "motion": "shifts OH groups"}, {"frequency_cm-1": 454, "symmetry": "Au", "relative_intensity": 81, "raman_active": false, "kinetic_energy": "H 75%, O 21%", "motion": "turns OH groups"}, {"frequency_cm-1": 489, "symmetry": "Au", "relative_intensity": 39, "raman_active": false, "kinetic_energy": "O 74%, Ir 16%", "motion": "shifts OH groups"}, {"frequency_cm-1": 517, "symmetry": "Ag", "relative_intensity": null, "raman_active": true, "kinetic_energy": "O 95%", "motion": "shifts OH groups"}, {"frequency_cm-1": 519, "symmetry": "Au", "relative_intensity": 52, "raman_active": false, "kinetic_energy": "O 77%", "motion": "shifts OH groups"}, {"frequency_cm-1": 539, "symmetry": "Au", "relative_intensity": 30, "raman_active": false, "kinetic_energy": "O 70%, H 17%", "motion": "shifts OH groups"}, {"frequency_cm-1": 564, "symmetry": "Ag", "relative_intensity": null, "raman_active": true, "kinetic_energy": "H 85%", "motion": "turns OH groups"}, {"frequency_cm-1": 580, "symmetry": "Ag", "relative_intensity": null, "raman_active": true, "kinetic_energy": "O 89%", "motion": "shifts OH groups"}, {"frequency_cm-1": 622, "symmetry": "Ag", "relative_intensity": null, "raman_active": true, "kinetic_energy": "H 88%", "motion": "turns OH groups"}, {"frequency_cm-1": 710, "symmetry": "Ag", "relative_intensity": null, "raman_active": true, "kinetic_energy": "H 90%", "motion": "turns OH groups"}, {"frequency_cm-1": 974, "symmetry": "Ag", "relative_intensity": null, "raman_active": true, "kinetic_energy": "H 95%", "motion": "turns OH groups"}, {"frequency_cm-1": 1010, "symmetry": "Au", "relative_intensity": 16, "raman_active": false, "kinetic_energy": "H 91%", "motion": "turns OH groups"}, {"frequency_cm-1": 1012, "symmetry": "Ag", "relative_intensity": null, "raman_active": true, "kinetic_energy": "H 97%", "motion": "turns OH groups"}, {"frequency_cm-1": 1043, "symmetry": "Au", "relative_intensity": 15, "raman_active": false, "kinetic_energy": "H 90%", "motion": "turns OH groups"}, {"frequency_cm-1": 1050, "symmetry": "Ag", "relative_intensity": null, "raman_active": true, "kinetic_energy": "H 96%", "motion": "turns OH groups"}, {"frequency_cm-1": 1153, "symmetry": "Au", "relative_intensity": 19, "raman_active": false, "kinetic_energy": "H 93%", "motion": "turns OH groups"}, {"frequency_cm-1": 3674, "symmetry": "Ag", "relative_intensity": null, "raman_active": true, "kinetic_energy": "H 94%", "motion": "stretches O–H"}, {"frequency_cm-1": 3677, "symmetry": "Au", "relative_intensity": 49, "raman_active": false, "kinetic_energy": "H 94%", "motion": "stretches O–H"}, {"frequency_cm-1": 3693, "symmetry": "Ag", "relative_intensity": null, "raman_active": true, "kinetic_energy": "H 94%", "motion": "stretches O–H"}, {"frequency_cm-1": 3700, "symmetry": "Au", "relative_intensity": 60, "raman_active": false, "kinetic_energy": "H 94%", "motion": "stretches O–H"}, {"frequency_cm-1": 3724, "symmetry": "Ag", "relative_intensity": null, "raman_active": true, "kinetic_energy": "H 94%", "motion": "stretches O–H"}, {"frequency_cm-1": 3730, "symmetry": "Au", "relative_intensity": 71, "raman_active": false, "kinetic_energy": "H 94%", "motion": "stretches O–H"}]}}, "ground_state": {"method": "r²SCAN+rVV10", "program": "dft", "energy_above_hull_meV_per_atom": 21, "magnetic_order": "antiferromagnetic"}, "notes_on_the_results": {"notes": ["The mode at 272i cm⁻¹ would give the strongest line if its frequency were real. The second strongest line, at 454 cm⁻¹, is 81% as strong as the strongest, so a small error could make them change places. No line or strength counts as a value, since the structure is unstable.", "The Born charges, as means over directions and each element's atoms, are 1.06 for Na, 3.16 for Ir, −1.29 for O and 0.41 for H. A line's dipole needn't follow from the mean Born charges, since their principal values run from 2.41 to 3.77 for Ir and from −2.31 to −0.64 for O.", "An imaginary frequency means that in r²SCAN+rVV10 the crystal would distort along that vibration. Moving the atoms along the vibration at 272i cm⁻¹ would lower the space group to P1.", "The remaining notes are on the crystal's structure and ground state.", "The crystal's relaxation began in space group R-3 with 15 atoms in the primitive cell, and didn't keep that symmetry."]}, "run_times": {"this_property": ["r²SCAN+rVV10 finite-difference Γ-point phonons with their ground state (30 atoms, 150 k-points, spin-polarised): 35 min on 16 vCPUs (Intel Xeon).", "r²SCAN+rVV10 single point with Berry-phase polarisation, 46 runs (30 atoms, 245 k-points, spin-polarised): 34 s to 3.2 min each on 16 vCPUs, summing to 64 min.", "HSE06 single point (30 atoms, 36 k-points, spin-polarised): 63 s on 16 vCPUs (Intel Xeon).", "HSE06 DFPT permittivity and Born charges with their ground state (30 atoms, 36 k-points, further k-points of its own for the field's response, spin-polarised): 15 min on 32 vCPUs (Intel Xeon).", "Together these used 35 vCPU-hours."]}}